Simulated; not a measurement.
{"material": "amorphous LiNbO₃", "nominal_atomic_percent": {"Li": 20.0, "Nb": 20.0, "O": 60.0}, "how_its_cells_were_made": "The learned potential PET-MAD-S 1.6 cooled 6 melts of about 100 atoms (starting temperature 3400 to 4100 K) at 95 to 110 K/ps, with its pressure corrected to DFT's, to 45% of their starting temperature, and then to 300 K in a few ps. VASP, in r²SCAN+rVV10 without spin, then relaxed each glass's atoms and volume at 0 K. Springs kept the hot anions from pairing. So fast a quench leaves more disorder than a real glass has, and the composition may really crystallise or unmix.", "cell": "Number 3 of 6. One cell's values scatter about the glass's.", "atoms_in_the_cell": {"Li": 20, "Nb": 20, "O": 60}, "structure": {"method": "A learned potential's quench, last relaxed in r²SCAN+rVV10 by our DFT code.", "cubic_cell_side_angstrom": 10.864, "positions_angstrom": {"Li": [[1.36, 5.56, 10.04], [7.65, 6.12, 0.93], [2.29, 9.18, 0.4], [8.27, 8.3, 2.61], [0.55, 6.63, 7.46], [5.92, 1.97, 7.71], [9.03, 1.51, 6.74], [6.45, 4.63, 2.68], [7.4, 1.7, 10.63], [6.69, 0.38, 2.34], [8.99, 4.75, 8.38], [9.9, 0.48, 0.42], [1.66, 0.27, 8.74], [1.45, 5.05, 4.95], [9.48, 10.2, 8.88], [10.14, 1.65, 3.6], [2.1, 4.37, 2.49], [0.99, 6.95, 1.73], [1.6, 1.78, 1.83], [10.35, 3.87, 6.11]], "Nb": [[4.56, 0.45, 10.61], [6.14, 4.73, 9.84], [7.3, 6.15, 5.37], [7.73, 2.44, 4.61], [0.57, 9.85, 3.0], [7.27, 9.23, 10.83], [3.78, 5.85, 7.19], [10.6, 7.0, 4.43], [3.93, 6.21, 0.91], [0.51, 10.11, 6.22], [2.98, 2.99, 9.78], [4.39, 1.88, 3.72], [7.28, 7.21, 8.23], [2.52, 2.4, 6.61], [10.01, 7.2, 10.15], [9.92, 4.1, 1.28], [3.7, 9.51, 2.93], [4.47, 6.59, 4.07], [2.67, 8.27, 8.75], [10.71, 2.47, 9.35]], "O": [[0.17, 3.19, 2.38], [10.43, 5.92, 8.92], [1.1, 3.68, 10.29], [1.85, 0.51, 6.65], [5.85, 10.31, 9.78], [7.09, 1.69, 6.15], [9.49, 2.57, 5.14], [9.41, 2.77, 10.8], [0.28, 0.27, 1.76], [2.26, 6.2, 8.32], [10.78, 5.87, 5.87], [8.67, 7.15, 4.45], [10.79, 0.02, 4.54], [7.83, 5.6, 9.79], [6.84, 7.89, 6.61], [3.84, 10.12, 1.06], [6.3, 6.57, 3.61], [2.99, 2.58, 2.88], [8.55, 7.79, 0.55], [4.01, 7.82, 7.56], [8.1, 1.31, 3.21], [7.64, 4.47, 4.74], [3.89, 5.27, 2.89], [2.98, 6.0, 5.51], [8.33, 4.5, 2.0], [0.75, 8.1, 10.26], [5.35, 5.84, 5.75], [5.85, 2.96, 3.56], [4.05, 4.47, 10.25], [6.61, 3.05, 9.42], [0.72, 5.93, 3.33], [10.42, 5.86, 0.7], [4.06, 1.94, 5.61], [3.48, 7.46, 10.41], [8.02, 5.71, 7.13], [5.83, 5.42, 0.81], [8.39, 10.67, 10.45], [4.05, 8.42, 4.48], [4.99, 0.11, 3.32], [1.38, 3.29, 5.61], [2.22, 5.62, 0.98], [1.18, 8.75, 7.58], [10.21, 8.45, 2.79], [1.67, 2.25, 8.41], [6.81, 9.45, 1.68], [9.89, 10.6, 7.08], [5.7, 1.38, 0.79], [10.81, 0.67, 9.57], [4.32, 7.63, 2.15], [6.33, 7.83, 9.74], [2.4, 10.62, 3.69], [1.94, 8.67, 2.22], [3.45, 3.9, 7.54], [8.84, 8.21, 8.81], [5.54, 5.7, 8.31], [0.75, 8.51, 5.0], [4.2, 1.71, 8.99], [9.77, 3.01, 7.89], [2.91, 9.97, 9.44], [2.86, 1.78, 0.27]]}}, "density": {"method": "The volume that VASP's r²SCAN+rVV10 gave after the learned potential's quench.", "known_error": "It was 4% from the measured density (root mean square) in 45 oxide glasses and dense films.", "g_per_cm3": 3.83}, "thermal_conductivity": {"method": "Calculated by the harmonic theory of Allen and Feldman, in r²SCAN+rVV10 without spin, by our plane-wave PAW DFT code. That relaxed the cell's atoms again at its volume, to 0.003 eV/Å, and found its force constants by perturbation theory, at 500 eV and Γ. They were interpolated to 4×4×4 wavevectors, with the long-ranged forces of the Born charges. A mode's diffusivity sums its couplings to the others by the heat flux, and we gave that sum's delta function a Gaussian's standard deviation of 1.1 meV, which is four spacings of the lower half of the modes. The modes have Bose–Einstein statistics, and the structure is frozen at every temperature. Anharmonicity, the long free paths of sound waves, any electrons' heat and a film's interfaces are left out.", "known_error": "It usually reads low, and it failed its check on films. For about 55 bulk oxide glasses at room temperature, it gave a median 0.8 of the measured value, and 0.65 to 1.1 for eight in ten. About a quarter of those were measured as diffusivities, which we multiplied by our own heat capacities. For 19 oxide and nitride films the median was 0.8 too, but that range was 0.5 to 1.6, and it predicted the changes between one laboratory's films no better than assuming none. In–Zn and In–Ga–Zn oxides read 0.45 to 0.75, and no oxide of Hf or Zr could be checked. Other temperatures are nearly unchecked, and the cold values can be much lower still, as Si₃N₄'s was at 100 K.", "at_300_k_w_per_m_k": 0.816, "along_x_y_and_z_at_300_k_w_per_m_k": [0.809, 0.795, 0.845], "by_temperature_w_per_m_k": {"100 K": 0.411, "150 K": 0.57, "200 K": 0.681, "250 K": 0.76, "300 K": 0.816, "400 K": 0.888, "500 K": 0.929, "600 K": 0.954}}, "dielectric_response": {"method": "Perturbation theory in r²SCAN+rVV10 by our DFT code, on a shifted 2×2×2 mesh, with the ions' part from the harmonic modes at Γ. One soft mode can dominate that part in a cell.", "known_error": "These weren't themselves checked against measurements. In 356 oxide cells both constants were a median 2% above those of a method in VASP, whose static constant erred by about 25% against measured oxides. That one was 1.6 to 1.8 times too high for five of nine films with much La or Zr, and only 0.4 to 0.6 of the four highest measured constants, those of Nb₂O₅, SrTa₂O₆, LaLuO₃ and a bismuth borate.", "electronic_dielectric_constant": 3.73, "static_dielectric_constant": 15.1, "mean_born_charges_e": {"Li": 1.16, "Nb": 5.23, "O": -2.13}}, "run_times": ["r²SCAN+rVV10 relaxation, perturbation theory with a field and Allen–Feldman sums in our DFT code (100 atoms): 522 s on 16 vCPUs (AMD EPYC)."]}